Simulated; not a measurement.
{"formula": "Cu3Al", "space_group": "Pm-3m", "property": "vacancy", "of": {"defect": "Cu vacancy", "charge": 0}, "method": {"name": "r²SCAN supercell, relaxed in a fixed cell", "program": "dft", "known_error": "In 25 pure metals the vacancy's energy was 0.3 eV from the measured one on average and up to 1.1 eV off; no alloy or metallic compound was checked, and of magnetic compounds only two oxides, whose O vacancies were 0.3 and 0.9 eV too high."}, "notes": ["It is in a supercell of 64 atoms that repeats every 10.3 Å.", "In the compound the chemical potential of Cu is at most its element's, and wherever it is lower, the vacancy costs less by as much."], "structure": {"cell": {"a": 3.642}, "sites": [["Cu", "3c", 0, 0.5, 0.5], ["Al", "1a", 0, 0, 0]], "relaxed_in": "r²SCAN", "starting_structure": "an ordered model of a disordered alloy, made by putting other elements into a structure from the Materials Project or the Crystallography Open Database and relaxing it with the learned potential PET-OMat"}, "values": {"formation_energy_with_its_atom_put_in_its_element_eV": 1.1, "the_same_with_no_atom_moved_eV": 1.15, "element_as": "fcc Cu (space group Fm-3m)", "change_of_net_moment_muB": 0.0}, "ground_state": {"method": "r²SCAN", "program": "dft", "energy_above_hull_meV_per_atom": 11, "magnetic_order": "none"}, "notes_on_the_results": {"notes": ["Relaxing moves the nearest atoms: 8 Cu by under 0.01 Å on average; 4 Al by 0.08 Å inwards on average.", "The final run's finer k-points lowered the vacancy's energy by 0.12 eV, which is included. A learned potential (PET-OMat) gave DFT its first guess, and found no other low minimum by pushing the atoms around this vacancy.", "The remaining notes are on the crystal's structure and ground state.", "The crystal lies 11 meV per atom above another structure of this formula, one from the Materials Project in space group Pmmn."]}, "run_times": {"this_property": ["The learned potential PET-OMat, relaxations of a supercell with a vacancy (63 atoms, 1 defect position): 18 s on 16 vCPUs (Intel Xeon).", "r²SCAN relaxation in a fixed cell, 2 runs (3×3×3 k-mesh, 4 steps): 24 s (64 atoms) and 27 s (63 atoms) on 16 vCPUs (AMD EPYC).", "r²SCAN single point, 4 runs (63 atoms): from 25 s (3×3×3 k-mesh) to 95 s (6×6×6 k-mesh) on 16 vCPUs (AMD EPYC), summing to 3.5 min.", "r²SCAN single point, 2 runs (4 atoms): 5 s (432 k-points) and 7 s (3,456 k-points) on 4 vCPUs (AMD EPYC).", "Together these used 75 vCPU-minutes.", "Its runs, timed or not, include those on the perfect crystal, but not any shared ones behind its element's energy."]}}